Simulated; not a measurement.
{"formula": "Ga2O3", "space_group": "C2/m", "property": "point defect", "of": {"defect": "interstitial Pd"}, "method": {"name": "HSE06 supercell at one k-point, with the atoms relaxed from where r²SCAN left them after a search in PBEsol, and corrected for its size, with r²SCAN's changes of energy in a larger supercell of 160 atoms", "program": "VASP 6.6.1, with our DFT code for the band gap and the permittivities, and pydefect 0.10.1 for the correction", "known_error": "Twelve levels of V to Ni in five semiconductors, none an oxide or halide, lay 0.2 eV too near the valence band on average and up to 0.75; those tests had no larger supercell, no relaxation in the hybrid and no 4d or 5d guest. This method failed a later check on impurities of many sorts, though it would have passed without the cases in Ge. It missed 11 of 52 measured levels, and we allowed at most a fifth. With each missed one put at a band edge, it was off by 17% of the gap on average, and a guess of mid-gap by 24%. That leaves out 54 more, which it hadn't settled or hadn't been run for. Of the 33 in hosts other than Ge it missed 2, and was off by 9%, against that guess's 24%."}, "notes": ["Charges from +4 to 0 were calculated, in a supercell of 80 atoms whose images lie 9.5 Å apart. There, at one mean-value k-point, away from Γ, VASP relaxed 36 defect structures with PBEsol, and then, with r²SCAN, the best at each charge that the defect held. A relaxation stops, often at its first step in the second functional, once it is predicted to gain under 4 meV more in the first or 8 meV in the second, and that gain is counted. One that runs out of steps may have up to 50 meV left. The size correction (after Kumagai and Oba) uses a static permittivity of 10.0 to 12.4 by axis.", "No charge more positive than +4 was calculated, though it may reach one, so a level may be missing. Each charge's spin was chosen at a k-point that splits degenerate levels, and in PBEsol unless another came close there, so a higher one may be the true one. Only its likeliest places were calculated, so a lower one may have been missed. Only the nearest neighbours are listed, so longer bonds may be left out.", "The remaining notes are on the crystal's structure and ground state.", "The gap in r²SCAN is typically 20 to 30% too narrow, by our tests."], "caution": "Some of these results are doubtful; see the notes after them.", "structure": {"cell": {"a": 12.255, "b": 3.039, "c": 5.808, "beta": 103.81}, "sites": [["Ga", "4i", 0.0905, 0, 0.2948], ["Ga", "4i", 0.3413, 0, 0.1855], ["O", "4i", 0.1642, 0, 0.6092], ["O", "4i", 0.1733, 0, 0.0635], ["O", "4i", 0.4963, 0, 0.7562]], "relaxed_in": "r²SCAN", "starting_structure": "a measured one from the Crystallography Open Database"}, "values": {"host_band_gap_eV": 4.21, "stable_charges": [4, 2, 1, 0], "further_charges_may_be_stable": true, "transition_levels": [{"charges": "+4/+2", "above_valence_band_eV": 1.16, "below_conduction_band_eV": 3.05}, {"charges": "+2/+1", "above_valence_band_eV": 2.08, "below_conduction_band_eV": 2.13}, {"charges": "+1/0", "above_valence_band_eV": 2.79, "below_conduction_band_eV": 1.42}], "capture_of_a_carrier": {"charge_before": 2, "captures": "electron", "zero_phonon_line_eV": 2.13, "relaxation_energy_eV": 2.0, "mean_phonon_energy_meV": 44, "huang_rhys_factor": 45.0, "classical_barrier_to_nonradiative_capture_eV": 0.0, "emission_peak_if_radiative_eV": null, "emission_width_at_300_K_eV": null}}, "ground_state": {"method": "r²SCAN", "program": "our DFT code", "energy_above_hull_meV_per_atom": 0, "magnetic_order": "none"}, "notes_on_the_results": {"notes": ["VASP then relaxed the perfect cell and five of the defect's structures in HSE06, on the same lattice. The perfect cell's atoms moved by up to 0.01 Å, which gained 0.03 eV, and the defect's structures were given the same moves beforehand. The valence-band top is the perfect cell's highest level, moved by r²SCAN's step from its k-point to the true top. The gap of 4.21 eV is HSE06's by our DFT code on r²SCAN's structure, plus the 0.03 eV by which relaxing widened it at the cell's k-point.", "With r²SCAN, VASP also relaxed the states that are stable or nearly so in a larger supercell, of 160 atoms whose images lie 12.2 Å apart, and corrected them likewise. That changed their energies by +0.23 eV at +4, +0.24 eV at +3, +0.06 eV at +2, +0.04 eV at +1 and −0.04 eV at 0. HSE06 wasn't run in that cell, and its energies at those charges are given the same changes.", "As the Fermi level rises through the gap, the defect's charge goes from +4 to +2, then +1, then 0. (+4/+2) lies 1.16 eV above the valence-band top and 3.05 eV below the conduction-band bottom. It takes more than one electron at once (negative U), and there the charge +3 lies 0.35 eV higher. (+2/+1) lies 2.08 eV above the valence-band top and 2.13 eV below the conduction-band bottom. (+1/0) lies 2.79 eV above the valence-band top and 1.42 eV below the conduction-band bottom. No negative state was found to be stable in the gap.", "Counting from the valence-band top, the study from r²SCAN's energies, in HSE06's gap of 4.18 eV on r²SCAN's structure, has (+4/+2) at 1.26 eV; (+2/+1) at 2.07 eV; (+1/0) at 2.69 eV.", "At a charge of +2, it has 4 O at 1.94 to 2.11 Å. At a charge of +1, with one unpaired electron and 73% of the atoms' spin on one Pd, it has 2 O at 1.98 Å. At a charge of 0, it has 2 O at 1.98 Å and 2 Ga at 2.40 Å. At a charge of +4, it has 6 O at 1.95 to 1.98 Å, and 2 Ga atoms have moved 1.5 Å away from it.", "The defect's own relaxation in HSE06 gained 0.10 eV at +4, 0.07 eV at +3, 0.07 eV at +2, 0.03 eV at +1 and 0.02 eV at 0.", "At a charge of +2 the defect can capture an electron from the conduction-band bottom, which frees 2.13 eV. The atoms then move, by 3.8 amu^½ Å in mass-weighted distance, and give 2.00 eV to phonons, so the emission peaks at 0.13 eV. Of that relaxation, 0.30 eV is the correction for the cell's size, mostly for the ions' polarisation beyond it. The motion and its forces are only those within the cell. By the forces that set off that motion, the phonons' mean energy is 44 meV, and so the Huang–Rhys factor is 45. That makes the band 0.70 eV wide at half its height in the cold, and 0.84 eV at 300 K. The two states' parabolas cross 0.00 eV up, which is the classical barrier to capture without light. Any error in HSE06's gap passes into these energies. Stiff modes rule the phonons' mean energy, so the Huang–Rhys factor is a lower bound. This isn't the light of a transition within Pd's own d or f shells, which wasn't calculated. By these energies so much of what the capture frees goes to phonons that it would hardly give light, so its peak and width are only for information. In our one test, HSE06 put the emission of C in GaN 0.6 eV too low.", "Where Pd has a partly filled d or f shell, its levels are less sure, since its starting structures and spins come from semilocal functionals, and a hybrid too can misplace such a shell. No run was made at a negative charge, since the search stops where PBEsol shows no level of the defect's own for more electrons, so such a state isn't ruled out.", "HSE06 often makes so wide a gap too narrow, by a few tenths of an eV or, in the widest, by over 2 eV, so levels may lie further from one edge or both than is given, and one just inside the true gap may be missed.", "The functionals r²SCAN, HSE06 and DD-RSH-CAM agree that this defect can turn positive (a donor level), and that it is stable at a charge of +4, +2, +1 and 0. A level counts here however deep it is, and needn't dope the crystal. Further charges may be stable in each. Of the levels that can be compared, (+4/+2) differs most: r²SCAN, HSE06 and DD-RSH-CAM put it 30%, 28% and 35% of the way up their gaps, and differ by 7% of the gap. These results aren't independent: each hybrid starts from r²SCAN's structures and spins and tries no other charge, and r²SCAN takes HSE06's band edges.", "Across a series of dopants between the atoms in this crystal, r²SCAN, HSE06 and DD-RSH-CAM mostly agree on the trend of the levels that all three give as values. Among 9 dopants, 30 pairs of those levels have the same charges and lie at least 5% of the gap apart in some functional, and all three put 28 of these pairs in the same order. That leaves out any level that one of them doesn't settle, on which they may agree less. On whether a dopant can turn positive, negative, both or neither anywhere in the gap, they agree for 9 of the 9 whose stable charges all three give."]}, "run_times": {"this_property": ["Our DFT code, r²SCAN single point (10 atoms, 96 k-points): 14 s on 4 vCPUs (Intel Xeon).", "Our DFT code, HSE06 single point with band energies (10 atoms, 72 k-points, bands at 5 k-points): 32 s on 16 vCPUs (Intel Xeon).", "Our DFT code, r²SCAN single point with band energies (10 atoms, 200 k-points, bands at 4 k-points): 5 s on 4 vCPUs (Intel Xeon).", "Our DFT code, r²SCAN DFPT Γ-point phonons, permittivity and Born charges with their ground state (10 atoms, 96 k-points, further k-points of its own for the field's response): 20 s on 16 vCPUs (Intel Xeon).", "pydefect, finite-size charge corrections, 41 runs: 2 to 4 s each on 4 vCPUs, summing to 89 s.", "Its runs, timed or not, include those on the perfect crystal, and the semilocal search for the defect's structures."]}}